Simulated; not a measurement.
{"formula": "ZnBe3Te4", "space_group": "P-43m", "property": "lattice thermal conductivity", "of": {"temperature_K": 300}, "method": {"name": "the phonons' Boltzmann equation with three-phonon, four-phonon and isotope scattering, and wave-like tunnelling between branches, on forces from r²SCAN", "program": "The DFT code, phono3py 4.13 and FourPhonon 1.3, with our own scripts for the force constants", "known_error": "In our test of r²SCAN near 300 K on 44 crystals that are bonded in three dimensions, it lay typically 13% above single crystals' measured values and 50% above polycrystals', and one in ten was off by a factor of 2."}, "notes": ["Zn and Be are ordered here on sites with like surroundings, over which a real sample may mix them at random. The conductivity is the ordered model's. Scattering by disorder is left out, so the disordered alloy's may be several times lower, above all where it mixes unlike masses.", "The conductivity is a mean over directions, for the perfect lattice as it is at 0 K, whether or not that survives to this temperature.", "The force constants were fitted to the forces in 78 randomly displaced supercells, with Born charges found by perturbation theory with r²SCAN.", "The strongest bonds set the cubic forces' share, which says little of a loosely held atom.", "The carriers' medians are weighted by the heat that each mode carries, and that of the free path needn't be the product of the other two. These medians follow whichever modes still carry the heat, so more scattering can raise them.", "Branches are counted from the lowest at each wavevector.", "The phonons' mesh has 1,331 wavevectors, and a listed mode's share of the heat is that of all its equivalent wavevectors together. The modes nearest Γ also stand for the longer waves that the mesh misses, so their shares, and those of the lowest frequencies, depend on the mesh.", "Tunnelling between branches is in the conductivity, and is left out of the shares of the heat and of the medians.", "The grains' walls are taken to scatter every phonon.", "Wavevectors q are in the reciprocal axes of the conventional cell.", "The values leave out spin–orbit coupling.", "The remaining notes are on the crystal's structure and ground state.", "The gap in r²SCAN is typically 20 to 30% too narrow, by our tests.", "With spin–orbit coupling a gap in r²SCAN is usually too narrow, so it needn't be nearer the real one than the gap without."], "values": {"conductivity_W_per_m_K": 24, "isotopically_pure_conductivity_W_per_m_K": 28, "conductivity_in_100_nm_grains_W_per_m_K": 9.9, "frequency_below_which_heat_is_carried_in_100_nm_grains_cm-1": {"50%": 78, "90%": 129}, "percent_of_heat_by_the_lowest_three_branches_in_100_nm_grains": 46, "lattice_thermal_diffusivity_mm2_per_s": 16, "isochoric_heat_capacity_MJ_per_m3_K": 1.5, "heat_carriers": {"median_free_path_nm": 140, "median_speed_km_per_s": 2.2, "median_lifetime_ps": 52, "percent_of_heat_capacity_that_carries_half_the_heat": 2.1}, "frequency_below_which_heat_is_carried_cm-1": {"50%": 52, "90%": 108}, "percent_of_heat_by_frequency_cm-1": {"0 to 20": 12, "20 to 40": 25, "40 to 60": 21, "60 to 80": 15, "80 to 100": 14, "100 to 120": 6, "120 to 140": 5, "over 140": 2}, "percent_of_heat_by_branch": {"1": 32, "2": 18, "3": 19, "4": 2, "5": 5, "6": 5, "7 to 24": 19}, "modes_that_carry_the_most_heat": [{"branch": 3, "at": "q = (1/11, 0, 0)", "equivalent_wavevectors": 6, "frequency_cm-1": 22, "speed_km_per_s": 4.2, "lifetime_ps": 530, "percent_of_heat": 6.7}, {"branch": 1, "at": "q = (1/11, 1/11, 0)", "equivalent_wavevectors": 12, "frequency_cm-1": 16, "speed_km_per_s": 2.2, "lifetime_ps": 930, "percent_of_heat": 5.5}, {"branch": 1, "at": "q = (2/11, 1/11, 0)", "equivalent_wavevectors": 24, "frequency_cm-1": 28, "speed_km_per_s": 2.6, "lifetime_ps": 250, "percent_of_heat": 3.4}, {"branch": 1, "at": "q = (1/11, 0, 0)", "equivalent_wavevectors": 6, "frequency_cm-1": 15, "speed_km_per_s": 2.9, "lifetime_ps": 520, "percent_of_heat": 3.1}, {"branch": 2, "at": "q = (1/11, 0, 0)", "equivalent_wavevectors": 6, "frequency_cm-1": 15, "speed_km_per_s": 2.9, "lifetime_ps": 520, "percent_of_heat": 3.1}, {"branch": 2, "at": "q = (1/11, 1/11, 0)", "equivalent_wavevectors": 12, "frequency_cm-1": 22, "speed_km_per_s": 2.9, "lifetime_ps": 190, "percent_of_heat": 2.1}, {"branch": 1, "at": "q = (2/11, 1/11, 1/11)", "equivalent_wavevectors": 24, "frequency_cm-1": 31, "speed_km_per_s": 2.5, "lifetime_ps": 180, "percent_of_heat": 2.0}, {"branch": 3, "at": "q = (1/11, 1/11, 0)", "equivalent_wavevectors": 12, "frequency_cm-1": 34, "speed_km_per_s": 4.4, "lifetime_ps": 80, "percent_of_heat": 1.9}], "heat_capacity_weighted_anharmonic_linewidth_percent_of_frequency": 0.46, "cubic_forces_at_classical_thermal_displacements_percent_of_harmonic": 17, "four_phonon_percent_of_heat_carrying_phonons_scattering": 8, "tunnelling_percent_of_conductivity": 1}, "structure": {"cell": {"a": 5.777}, "sites": [["Zn", "1a", 0, 0, 0], ["Be", "3c", 0, 0.5, 0.5], ["Te", "4e", 0.2595, 0.2595, 0.2595]], "relaxed_in": "r²SCAN", "starting_structure": "a calculated one, made by putting other elements into a structure from the Materials Project or the Crystallography Open Database and relaxing it with the learned potential PET-OMat"}, "ground_state": {"method": "r²SCAN", "program": "dft", "energy_above_hull_meV_per_atom": 17, "magnetic_order": "none"}, "notes_on_the_results": {"notes": ["The conductivity would be 9% higher without four-phonon scattering, and 2% lower in the relaxation-time approximation.", "Our own correction for the longest sound waves, which phono3py's mesh samples poorly, gives 10% of the conductivity.", "By the fitted force constants, the lowest optical mode at Γ is 81 cm⁻¹, with 72% of its kinetic energy on Te and 26% on Zn; and the lowest mode of the waves that double the cell, at R, is 58 cm⁻¹, with 68% of its kinetic energy on Te and 31% on Zn.", "A separate calculation of its harmonic spectrum, by frozen waves, found no imaginary mode at its own wavevectors."]}, "run_times": {"this_property": ["Drawing of randomly displaced supercells: 1 s on 4 vCPUs (AMD EPYC).", "r²SCAN single point, 36 runs: from 8 s (40 atoms, 9 k-points) to 29 s (40 atoms, 16 k-points) on 16 vCPUs (AMD EPYC), summing to 7.1 min.", "r²SCAN single point, 46 runs: from 14 s (24 atoms, 2×2×2 k-mesh) to 28 s (40 atoms, 6 k-points) on 4 vCPUs (AMD EPYC), summing to 16 min.", "r²SCAN DFPT permittivity and Born charges with their ground state (8 atoms, 5×5×5 k-mesh, further k-points of its own for the field's response): 22 s on 4 vCPUs (AMD EPYC).", "phono3py and FourPhonon, phonon Boltzmann transport with three-phonon scattering and randomly sampled four-phonon processes, after a fit of force constants to given forces (8 atoms, 1,331 three-phonon q-points): 63 s on 16 vCPUs (AMD EPYC).", "Together these used 3.3 vCPU-hours."]}}